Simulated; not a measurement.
{"formula": "CrRu2Zn", "space_group": "P4/mmm", "property": "electric field gradients and quadrupole couplings", "method": {"name": "r²SCAN", "program": "dft", "known_error": "In our tests on 74 crystals, none a known magnet or with a U, 83 quadrupole couplings lay typically 10% from the measured ones, but small ones can be far off, and in four salts with nearly degenerate d orbitals Fe's Mössbauer splittings were mostly 1.6 to 3 times too large."}, "notes": ["The gradients are for atoms at rest. Vzz is the tensor's principal value of largest size. A coupling is the size of eQVzz/h, for the isotope's tabulated quadrupole moment Q (Stone, IAEA, INDC(NDS)-0833, 2021).", "The gradients are those of the magnetic state, whose order, uneven filling of the orbitals or slight distortion can give a site a gradient or an asymmetry that the structure's symmetry forbids. Where it makes a site's atoms differ, the largest is given. An NQR line leaves out the hyperfine field of that order, which would split it.", "The remaining notes are on the crystal's structure and ground state.", "r²SCAN puts the magnetic metals Cr, Fe and Co too low in energy beside many of their compounds, so one that has been made can seem unstable, most of all where that element is among its competing phases.", "r²SCAN can give a metal moments that are too large, or that the real one lacks, and can choose the wrong order."], "caution": "Some of these results are doubtful; see the notes after them.", "values": {"sites": {"Cr": {"Vzz_1e21_V_per_m2": -0.55, "asymmetry": 0.0, "isotope": "53Cr", "quadrupole_coupling_size_MHz": 1.98, "highest_NQR_line_MHz": 0.991}, "Ru": {"Vzz_1e21_V_per_m2": 0.04}, "Zn": {"Vzz_1e21_V_per_m2": 0.61, "asymmetry": 0.0, "Vzz_axis": "along c", "isotope": "67Zn", "quadrupole_coupling_size_MHz": 1.81, "highest_NQR_line_MHz": 0.543}}}, "structure": {"cell": {"a": 2.922, "c": 6.131}, "sites": [["Cr", "1a", 0, 0, 0], ["Ru", "2h", 0.5, 0.5, 0.2408], ["Zn", "1b", 0, 0, 0.5]], "relaxed_in": "r²SCAN", "starting_structure": "a calculated one from the Alexandria database"}, "ground_state": {"method": "r²SCAN", "program": "dft", "energy_above_hull_meV_per_atom": 83, "magnetic_order": "ferromagnetic", "kind_of_order_is_decided_in_this_method": false}, "notes_on_the_results": {"notes": ["At Cr and Ru, a coarser mesh of k-points may change the gradient by up to a quarter, or by 0.04 × 10²¹ V/m² where it is small.", "At Ru the asymmetry comes out as 0.00, and 101Ru's coupling and highest NQR line as 0.416 and 0.125 MHz. Only Vzz is given as a value, and it shows only that the gradient is near zero, since in a metal so small a one may be mostly the k-mesh's noise.", "The remaining notes are on the crystal's structure and ground state.", "The magnetic order is undecided, since the lowest states are too close to rank with confidence."]}, "run_times": {"this_property": ["r²SCAN single point with electric field gradients, 2 runs (4 atoms, spin-polarised): 35 s (7,200 k-points) and 2.9 min (18,772 k-points) on 16 vCPUs."]}}